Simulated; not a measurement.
{"formula": "LiNb13O33", "space_group": "C2/m", "property": "surface energy and band edges", "of": {"face": "(2 0 1)", "terminations": ["O (out of NbO), with Nb (out of NbO) at 0.45 Å, LiO (out of LiO2) at 1.21 Å, O at 1.80 Å, O (out of NbO) at 1.97 Å, O at 2.22 Å, Nb (out of NbO) at 2.39 Å and O at 2.80 Å beneath it as cut", "O (out of NbO), with Nb (out of NbO) at 0.45 Å, O (out of LiO2) at 1.21 Å, O at 1.80 Å, O (out of NbO) at 1.97 Å, O at 2.22 Å, Nb (out of NbO) at 2.39 Å and O at 2.80 Å beneath it as cut"]}, "method": {"name": "r²SCAN on a slab", "program": "dft"}, "notes": ["The cut isn't flat, but goes round some atoms.", "The cut breaks 10.8 Nb–O (2.17 to 2.26 Å) and 2.7 Li–O (2.50 Å) bonds per nm², for the two new faces together.", "The slab's two sides differ, so its energy and stress are their means, and any pair of numbers is in the order of the terminations.", "The slab is bare and stoichiometric. A learned potential (PET-OMat) chose its cut.", "The remaining notes are on the crystal's structure and ground state.", "The gap in r²SCAN is typically 20 to 30% too narrow, by our tests."], "caution": "Some of these results are doubtful; see the notes after them.", "structure": {"cell": {"a": 22.475, "b": 3.811, "c": 15.458, "beta": 91.85}, "sites": [["Li", "2a", 0, 0, 0], ["Nb", "2d", 0, 0.5, 0.5], ["Nb", "4i", 0.2081, 0, 0.1255], ["Nb", "4i", 0.2754, 0, 0.363], ["Nb", "4i", 0.3448, 0, 0.5957], ["Nb", "4i", 0.3644, 0, 0.0314], ["Nb", "4i", 0.4137, 0, 0.8248], ["Nb", "4i", 0.4295, 0, 0.2714], ["O", "2c", 0, 0, 0.5], ["O", "4i", 0.0709, 0, 0.7467], ["O", "4i", 0.1093, 0, 0.1622], ["O", "4i", 0.152, 0, 0.9969], ["O", "4i", 0.1795, 0, 0.3998], ["O", "4i", 0.2326, 0, 0.2355], ["O", "4i", 0.2493, 0, 0.6375], ["O", "4i", 0.2779, 0, 0.0692], ["O", "4i", 0.3048, 0, 0.4738], ["O", "4i", 0.3188, 0, 0.8892], ["O", "4i", 0.3465, 0, 0.3055], ["O", "4i", 0.3717, 0, 0.7136], ["O", "4i", 0.4006, 0, 0.1341], ["O", "4i", 0.4179, 0, 0.5486], ["O", "4i", 0.4335, 0, 0.9564], ["O", "4i", 0.4652, 0, 0.3801], ["O", "4i", 0.4885, 0, 0.7907]], "relaxed_in": "r²SCAN", "starting_structure": "a calculated one from the Materials Project", "slab": {"atoms": 141, "thickness_A": 26.8, "surface_cell": {"a": 3.81, "b": 19.5, "gamma": 95.6}}}, "values": {"mean_surface_energy_J_per_m2": null, "ionisation_energy_eV": null, "electron_affinity_eV": null}, "ground_state": {"method": "r²SCAN", "program": "dft", "energy_above_hull_meV_per_atom": 22, "magnetic_order": "none"}, "notes_on_the_results": {"notes": ["As cut, the slab has an electric field inside, from a polar cut or from charge that passes between its sides, and it wasn't relaxed. Another termination of this face needn't have one. Such a field tilts a slab's levels, and makes its energy depend on its thickness. So its figures are unreliable, and none is given as a value."], "on_the_method": {"known_error": "None applies, since it gives no value."}}, "run_times": {"this_property": ["The learned potential PET-OMat, first guess at the structure, which DFT may not use (47 atoms): 11 s on 4 vCPUs (Intel Xeon).", "The learned potential PET-OMat, screening and relaxations of candidate slabs, 5 runs: from 3.6 min (at most 128 atoms, 1 face) to 24 min (at most 200 atoms, 6 faces) on 16 vCPUs (AMD EPYC), summing to 56 min.", "r²SCAN single point, 19 runs: from 8 s (47 atoms, 24 k-points) to 18 min (141 atoms, 45 k-points, cell with vacuum) on 16 vCPUs, summing to 64 min.", "r²SCAN single point (47 atoms, 4 k-points, cell with vacuum): 46 s on 4 vCPUs (Intel Xeon).", "r²SCAN relaxation in a fixed cell, 4 runs (cell with vacuum): from 34 s (94 atoms, 6 k-points, 8 steps) to 2.1 min (94 atoms, 10 k-points, 10 steps) on 16 vCPUs, summing to 5.3 min.", "r²SCAN single point with band energies, 3 runs: from 20 s (47 atoms, 20 k-points, bands at 1 k-point) to 2.0 min (188 atoms, 6 k-points, bands at 17 k-points, cell with vacuum) on 16 vCPUs, summing to 3.3 min.", "HSE06 single point with band energies (47 atoms, 20 k-points, bands at 3 k-points): 89 s on 32 vCPUs (Intel Xeon).", "HSE06 single point, 2 runs (4 k-points, cell with vacuum): 50 s (47 atoms) and 3.8 min (94 atoms) on 16 vCPUs (Intel Xeon).", "Together these used 36 vCPU-hours.", "These runs were for 5 cuts of its faces together."]}}